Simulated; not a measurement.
{"series": "Dopants on 6.25% of the Sb sites of AlSb (1.1×10²¹ cm⁻³)", "what_changes": "the dopant", "about": "These values are gathered from the members' own records, and the series may have further members that aren't given here. A pair of members is compared in the methods that have both. The methods disagree on it if two put it in opposite orders, each by more than any stated margin, and it's otherwise too close to tell if one is within that margin. Signs are counted likewise. A percentage is null where the mean size is within the margin. Agreement between methods doesn't show that they're right.", "quantities": [{"quantity": "free electrons for each dopant, with holes negative", "methods_and_checks": ["Plane-wave PAW calculations in VASP 6.6.1 (our patched build) of ordered supercells with the undoped lattice, on r²SCAN's structures (with rVV10 in a layered host), with no spin–orbit coupling. Our own script unfolds their bands onto the host's."], "members": [{"member": "C", "HSE06": -1.0, "r²SCAN": -1.0, "TASK": -1.0, "LAK": -1.0}, {"member": "O", "note": "It lowers its site's symmetry to the point group 3m. In HSE06, r²SCAN, TASK and LAK it has a moment. In TASK a band edge isn't well defined. In HSE06, r²SCAN and LAK other states lie between the host's edges, so the cell's own gap is narrower.", "HSE06": 0.0, "r²SCAN": 0.0, "TASK": 0.0, "LAK": 0.0}, {"member": "Si", "HSE06": -1.0, "r²SCAN": -1.0, "TASK": -1.0, "LAK": -1.0}, {"member": "S", "note": "In TASK its own states pin the Fermi level, so its carriers are a rough estimate, which is very sensitive to its bonds and the k-mesh. In HSE06, r²SCAN and LAK its carriers are neither clearly free nor clearly bound. In HSE06, r²SCAN and LAK a band edge isn't well defined.", "TASK": 0.89}, {"member": "Ge", "HSE06": -1.0, "r²SCAN": -1.0, "TASK": -1.0, "LAK": -1.0}, {"member": "Se", "note": "In HSE06 its carriers are neither clearly free nor clearly bound. In HSE06 a band edge isn't well defined. In r²SCAN, TASK and LAK it mixes so much with the band that its mass is rough.", "r²SCAN": 1.0, "TASK": 1.0, "LAK": 1.0}, {"member": "Te", "HSE06": 1.0, "r²SCAN": 1.0, "TASK": 1.0, "LAK": 1.0}], "agreement": {"margin": 0.15, "all methods": {"on_each_member's_sign": {"agree": 5, "disagree": 0, "too_close_to_tell": 1}, "on_each_pair's_order": {"agree": 11, "disagree": 0, "too_close_to_tell": 4}}, "r²SCAN against TASK": {"on_each_member's_sign": {"agree": 5, "disagree": 0, "too_close_to_tell": 1}, "on_each_pair's_order": {"agree": 11, "disagree": 0, "too_close_to_tell": 4}, "mean_difference": 0.0, "mean_absolute_difference_as_percent_of_the_mean_size": 0.0, "mean_absolute_difference_in_changes_between_members_as_percent_of_their_mean_size": 0.0}, "LAK against TASK": {"on_each_member's_sign": {"agree": 5, "disagree": 0, "too_close_to_tell": 1}, "on_each_pair's_order": {"agree": 11, "disagree": 0, "too_close_to_tell": 4}, "mean_difference": 0.0, "mean_absolute_difference_as_percent_of_the_mean_size": 0.0, "mean_absolute_difference_in_changes_between_members_as_percent_of_their_mean_size": 0.0}, "HSE06 against TASK": {"on_each_member's_sign": {"agree": 4, "disagree": 0, "too_close_to_tell": 1}, "on_each_pair's_order": {"agree": 7, "disagree": 0, "too_close_to_tell": 3}, "mean_difference": 0.0, "mean_absolute_difference_as_percent_of_the_mean_size": 0.0, "mean_absolute_difference_in_changes_between_members_as_percent_of_their_mean_size": 0.0}}}, {"quantity": "the change in the gap between the host's band edges, at the undoped lattice, in eV", "methods_and_checks": ["Plane-wave PAW calculations in VASP 6.6.1 (our patched build) of ordered supercells with the undoped lattice, on r²SCAN's structures (with rVV10 in a layered host), with no spin–orbit coupling. Our own script unfolds their bands onto the host's. None of these functionals has the carriers' dynamical screening, which narrows a real doped crystal's gap, and only the hybrid has part of their exchange. The gap's narrowing by carriers missed our check: for Si in β-Ga₂O₃ and Zn in GaAs, HSE06 gave only about 12% of that inferred from measurements, and the meta-GGAs about 5%. For 11 isovalent dopants in tetrahedral hosts and In₂O₃, HSE06's change of gap, with the lattice free, always had the measured sign, and a median error of 0.02 eV, or 18% (15 to 34% in the meta-GGAs). It missed our check on the differences between one host's dopants. The array's shape matters. For 147 dopants in two shapes of cell, scaled to one concentration, r²SCAN's change of gap differed by a median of 0.012 eV (28% of it), and for one in ten by over 0.04 eV, or more than its own size. The edges are the host's own, at Γ and at 0.88 of the way from Γ to X, and each is the mean of any states that the dopant splits, at one k-point of the cell. Its own states, a split-off one or another valley may lie further into the gap."], "members": [{"member": "C", "HSE06": -0.15, "r²SCAN": -0.118, "TASK": -0.167, "LAK": -0.093}, {"member": "O", "note": "It lowers its site's symmetry to the point group 3m. In HSE06, r²SCAN, TASK and LAK it has a moment. In TASK a band edge isn't well defined. In HSE06, r²SCAN and LAK other states lie between the host's edges, so the cell's own gap is narrower.", "HSE06": 0.082, "r²SCAN": 0.087, "LAK": 0.094}, {"member": "Si", "HSE06": -0.069, "r²SCAN": -0.044, "TASK": -0.061, "LAK": -0.041}, {"member": "S", "note": "In TASK its own states pin the Fermi level, so its carriers are a rough estimate, which is very sensitive to its bonds and the k-mesh. In HSE06, r²SCAN and LAK its carriers are neither clearly free nor clearly bound. In HSE06, r²SCAN and LAK a band edge isn't well defined.", "TASK": -0.104}, {"member": "Ge", "HSE06": -0.072, "r²SCAN": -0.046, "TASK": -0.059, "LAK": -0.047}, {"member": "Se", "note": "In HSE06 its carriers are neither clearly free nor clearly bound. In HSE06 a band edge isn't well defined. In r²SCAN, TASK and LAK it mixes so much with the band that its mass is rough.", "r²SCAN": -0.039, "TASK": -0.079, "LAK": -0.025}, {"member": "Te", "HSE06": -0.008, "r²SCAN": 0.017, "TASK": -0.035, "LAK": 0.024}], "agreement": {"margin": 0.01, "all methods": {"on_each_member's_sign": {"agree": 5, "disagree": 1}, "on_each_pair's_order": {"agree": 12, "disagree": 2, "too_close_to_tell": 1}}, "TASK against r²SCAN": {"on_each_member's_sign": {"agree": 4, "disagree": 1}, "on_each_pair's_order": {"agree": 7, "disagree": 0, "too_close_to_tell": 3}, "mean_difference": -0.0342, "mean_absolute_difference_as_percent_of_the_mean_size": 64.8, "mean_absolute_difference_in_changes_between_members_as_percent_of_their_mean_size": 39.7}, "LAK against r²SCAN": {"on_each_member's_sign": {"agree": 6, "disagree": 0}, "on_each_pair's_order": {"agree": 12, "disagree": 0, "too_close_to_tell": 3}, "mean_difference": 0.00917, "mean_absolute_difference_as_percent_of_the_mean_size": 16.2, "mean_absolute_difference_in_changes_between_members_as_percent_of_their_mean_size": 13.4}, "HSE06 against r²SCAN": {"on_each_member's_sign": {"agree": 4, "disagree": 0, "too_close_to_tell": 1}, "on_each_pair's_order": {"agree": 9, "disagree": 0, "too_close_to_tell": 1}, "mean_difference": -0.0226, "mean_absolute_difference_as_percent_of_the_mean_size": 36.2, "mean_absolute_difference_in_changes_between_members_as_percent_of_their_mean_size": 11.6}}}, {"quantity": "the change in the gap once the lattice is free, in eV", "methods_and_checks": ["Plane-wave PAW calculations in VASP 6.6.1 (our patched build) of ordered supercells with the undoped lattice, on r²SCAN's structures (with rVV10 in a layered host), with no spin–orbit coupling. Our own script unfolds their bands onto the host's. None of these functionals has the carriers' dynamical screening, which narrows a real doped crystal's gap, and only the hybrid has part of their exchange. The gap's narrowing by carriers missed our check: for Si in β-Ga₂O₃ and Zn in GaAs, HSE06 gave only about 12% of that inferred from measurements, and the meta-GGAs about 5%. For 11 isovalent dopants in tetrahedral hosts and In₂O₃, HSE06's change of gap, with the lattice free, always had the measured sign, and a median error of 0.02 eV, or 18% (15 to 34% in the meta-GGAs). It missed our check on the differences between one host's dopants. The array's shape matters. For 147 dopants in two shapes of cell, scaled to one concentration, r²SCAN's change of gap differed by a median of 0.012 eV (28% of it), and for one in ten by over 0.04 eV, or more than its own size. The edges are the host's own, at Γ and at 0.88 of the way from Γ to X, and each is the mean of any states that the dopant splits, at one k-point of the cell. Its own states, a split-off one or another valley may lie further into the gap. To that is added the undoped host's change of gap, in r²SCAN, under the strain that would free the doped cell."], "members": [{"member": "C", "HSE06": -0.223, "r²SCAN": -0.19, "TASK": -0.239, "LAK": -0.166}, {"member": "O", "note": "It lowers its site's symmetry to the point group 3m. In HSE06, r²SCAN, TASK and LAK it has a moment. In TASK a band edge isn't well defined. In HSE06, r²SCAN and LAK other states lie between the host's edges, so the cell's own gap is narrower.", "HSE06": 0.028, "r²SCAN": 0.033, "LAK": 0.04}, {"member": "Si", "HSE06": -0.09, "r²SCAN": -0.065, "TASK": -0.082, "LAK": -0.061}, {"member": "S", "note": "In TASK its own states pin the Fermi level, so its carriers are a rough estimate, which is very sensitive to its bonds and the k-mesh. In HSE06, r²SCAN and LAK its carriers are neither clearly free nor clearly bound. In HSE06, r²SCAN and LAK a band edge isn't well defined.", "TASK": -0.129}, {"member": "Ge", "HSE06": -0.09, "r²SCAN": -0.064, "TASK": -0.077, "LAK": -0.065}, {"member": "Se", "note": "In HSE06 its carriers are neither clearly free nor clearly bound. In HSE06 a band edge isn't well defined. In r²SCAN, TASK and LAK it mixes so much with the band that its mass is rough.", "r²SCAN": -0.054, "TASK": -0.093, "LAK": -0.04}, {"member": "Te", "HSE06": -0.008, "r²SCAN": 0.018, "TASK": -0.035, "LAK": 0.024}], "agreement": {"margin": 0.01, "all methods": {"on_each_member's_sign": {"agree": 5, "disagree": 1}, "on_each_pair's_order": {"agree": 12, "disagree": 2, "too_close_to_tell": 1}}, "TASK against r²SCAN": {"on_each_member's_sign": {"agree": 4, "disagree": 1}, "on_each_pair's_order": {"agree": 7, "disagree": 1, "too_close_to_tell": 2}, "mean_difference": -0.0342, "mean_absolute_difference_as_percent_of_the_mean_size": 43.7, "mean_absolute_difference_in_changes_between_members_as_percent_of_their_mean_size": 26.2}, "LAK against r²SCAN": {"on_each_member's_sign": {"agree": 6, "disagree": 0}, "on_each_pair's_order": {"agree": 13, "disagree": 0, "too_close_to_tell": 2}, "mean_difference": 0.009, "mean_absolute_difference_as_percent_of_the_mean_size": 13.2, "mean_absolute_difference_in_changes_between_members_as_percent_of_their_mean_size": 11.4}, "HSE06 against r²SCAN": {"on_each_member's_sign": {"agree": 4, "disagree": 0, "too_close_to_tell": 1}, "on_each_pair's_order": {"agree": 9, "disagree": 0, "too_close_to_tell": 1}, "mean_difference": -0.023, "mean_absolute_difference_as_percent_of_the_mean_size": 31.1, "mean_absolute_difference_in_changes_between_members_as_percent_of_their_mean_size": 10.8}}}, {"quantity": "the Fermi level's depth into the valence band, in eV", "methods_and_checks": ["Plane-wave PAW calculations in VASP 6.6.1 (our patched build) of ordered supercells with the undoped lattice, on r²SCAN's structures (with rVV10 in a layered host), with no spin–orbit coupling. Our own script unfolds their bands onto the host's. The rise of the absorption edge, or of the Fermi level over the valence edge, missed our check: for 10 donors in oxides and GaN, HSE06's was always above the measured one, by a median of 0.24 eV, or 82%, and the meta-GGAs' by 0.23 to 0.29 eV. It had the right order in 39 of the 41 pairs of one lab's samples that differ by over 0.05 eV. Between two shapes of cell, for 120 donors and acceptors in r²SCAN, the dopant's effect on the Fermi level differed by a median of 0.006 eV (2% of its depth), and for one in ten by over 0.04 eV (9%). Its effect on the mass differed by under 4% of the mass for nine in ten."], "members": [{"member": "C", "HSE06": 0.215, "r²SCAN": 0.212, "TASK": 0.221, "LAK": 0.221}, {"member": "Si", "HSE06": 0.275, "r²SCAN": 0.265, "TASK": 0.276, "LAK": 0.274}, {"member": "Ge", "HSE06": 0.273, "r²SCAN": 0.263, "TASK": 0.272, "LAK": 0.272}], "agreement": {"margin": 0.03, "all methods": {"on_each_member's_sign": {"agree": 3, "disagree": 0}, "on_each_pair's_order": {"agree": 2, "disagree": 0, "too_close_to_tell": 1}}, "r²SCAN against HSE06": {"on_each_member's_sign": {"agree": 3, "disagree": 0}, "on_each_pair's_order": {"agree": 2, "disagree": 0, "too_close_to_tell": 1}, "mean_difference": -0.00767, "mean_absolute_difference_as_percent_of_the_mean_size": 3.0, "mean_absolute_difference_in_changes_between_members_as_percent_of_their_mean_size": 11.7}, "TASK against HSE06": {"on_each_member's_sign": {"agree": 3, "disagree": 0}, "on_each_pair's_order": {"agree": 2, "disagree": 0, "too_close_to_tell": 1}, "mean_difference": 0.002, "mean_absolute_difference_as_percent_of_the_mean_size": 1.0, "mean_absolute_difference_in_changes_between_members_as_percent_of_their_mean_size": 11.7}, "LAK against HSE06": {"on_each_member's_sign": {"agree": 3, "disagree": 0}, "on_each_pair's_order": {"agree": 2, "disagree": 0, "too_close_to_tell": 1}, "mean_difference": 0.00133, "mean_absolute_difference_as_percent_of_the_mean_size": 1.0, "mean_absolute_difference_in_changes_between_members_as_percent_of_their_mean_size": 11.7}}}, {"quantity": "the holes' optical mass, in free electron masses", "methods_and_checks": ["Plane-wave PAW calculations in VASP 6.6.1 (our patched build) of ordered supercells with the undoped lattice, on r²SCAN's structures (with rVV10 in a layered host), with no spin–orbit coupling. Our own script unfolds their bands onto the host's. The masses missed our check against measured plasma energies: for 10 pairs of host and dopant, HSE06's median error was 32%, and the meta-GGAs' 19 to 34%. In HSE06, Mo in In₂O₃ got no mass, and counts as a miss. P in Ge was within 1%, Sn in In₂O₃ about 10% too light, C in GaAs 45% too heavy, and Nb in SrTiO₃ 65% too light. Two labs' masses for Al in ZnO themselves differ by a factor of 1.8. Between two shapes of cell, for 120 donors and acceptors in r²SCAN, the dopant's effect on the Fermi level differed by a median of 0.006 eV (2% of its depth), and for one in ten by over 0.04 eV (9%). Its effect on the mass differed by under 4% of the mass for nine in ten."], "members": [{"member": "C", "HSE06": 0.431, "r²SCAN": 0.442, "TASK": 0.434, "LAK": 0.447}, {"member": "Si", "HSE06": 0.431, "r²SCAN": 0.44, "TASK": 0.432, "LAK": 0.444}, {"member": "Ge", "HSE06": 0.426, "r²SCAN": 0.435, "TASK": 0.429, "LAK": 0.439}], "agreement": {"margin": 0.03, "all methods": {"on_each_member's_sign": {"agree": 3, "disagree": 0}, "on_each_pair's_order": {"agree": 0, "disagree": 0, "too_close_to_tell": 3}}, "r²SCAN against HSE06": {"on_each_member's_sign": {"agree": 3, "disagree": 0}, "on_each_pair's_order": {"agree": 0, "disagree": 0, "too_close_to_tell": 3}, "mean_difference": 0.00967, "mean_absolute_difference_as_percent_of_the_mean_size": 2.3, "mean_absolute_difference_in_changes_between_members_as_percent_of_their_mean_size": null}, "TASK against HSE06": {"on_each_member's_sign": {"agree": 3, "disagree": 0}, "on_each_pair's_order": {"agree": 0, "disagree": 0, "too_close_to_tell": 3}, "mean_difference": 0.00233, "mean_absolute_difference_as_percent_of_the_mean_size": 0.5, "mean_absolute_difference_in_changes_between_members_as_percent_of_their_mean_size": null}, "LAK against HSE06": {"on_each_member's_sign": {"agree": 3, "disagree": 0}, "on_each_pair's_order": {"agree": 0, "disagree": 0, "too_close_to_tell": 3}, "mean_difference": 0.014, "mean_absolute_difference_as_percent_of_the_mean_size": 3.3, "mean_absolute_difference_in_changes_between_members_as_percent_of_their_mean_size": null}}}, {"quantity": "the holes' optical mass over that of the undoped host's rigid bands with as many, less one, in %", "methods_and_checks": ["Plane-wave PAW calculations in VASP 6.6.1 (our patched build) of ordered supercells with the undoped lattice, on r²SCAN's structures (with rVV10 in a layered host), with no spin–orbit coupling. Our own script unfolds their bands onto the host's. Between two shapes of cell, for 120 donors and acceptors in r²SCAN, the dopant's effect on the Fermi level differed by a median of 0.006 eV (2% of its depth), and for one in ten by over 0.04 eV (9%). Its effect on the mass differed by under 4% of the mass for nine in ten."], "members": [{"member": "C", "HSE06": 0.0, "r²SCAN": 1.0, "TASK": 1.0, "LAK": 2.0}, {"member": "Si", "HSE06": 0.0, "r²SCAN": 1.0, "TASK": 0.0, "LAK": 1.0}, {"member": "Ge", "HSE06": -1.0, "r²SCAN": 0.0, "TASK": 0.0, "LAK": 0.0}], "agreement": {"margin": 8.0, "all methods": {"on_each_member's_sign": {"agree": 0, "disagree": 0, "too_close_to_tell": 3}, "on_each_pair's_order": {"agree": 0, "disagree": 0, "too_close_to_tell": 3}}, "r²SCAN against HSE06": {"on_each_member's_sign": {"agree": 0, "disagree": 0, "too_close_to_tell": 3}, "on_each_pair's_order": {"agree": 0, "disagree": 0, "too_close_to_tell": 3}, "mean_difference": 1.0, "mean_absolute_difference_as_percent_of_the_mean_size": null, "mean_absolute_difference_in_changes_between_members_as_percent_of_their_mean_size": null}, "TASK against HSE06": {"on_each_member's_sign": {"agree": 0, "disagree": 0, "too_close_to_tell": 3}, "on_each_pair's_order": {"agree": 0, "disagree": 0, "too_close_to_tell": 3}, "mean_difference": 0.667, "mean_absolute_difference_as_percent_of_the_mean_size": null, "mean_absolute_difference_in_changes_between_members_as_percent_of_their_mean_size": null}, "LAK against HSE06": {"on_each_member's_sign": {"agree": 0, "disagree": 0, "too_close_to_tell": 3}, "on_each_pair's_order": {"agree": 0, "disagree": 0, "too_close_to_tell": 3}, "mean_difference": 1.33, "mean_absolute_difference_as_percent_of_the_mean_size": null, "mean_absolute_difference_in_changes_between_members_as_percent_of_their_mean_size": null}}}, {"quantity": "the lattice's mean linear strain over the dopants' density, in Å³", "methods_and_checks": [{"for": ["C", "O", "Si", "S", "Ge"], "about": "r²SCAN in VASP 6.6.1 (our patched build): the stress of an ordered supercell, relaxed at the undoped lattice, over the host's stiffness. Against measured lattices, for 17 dopants in Si, Ge, diamond, GaAs, GaSb and two oxides, the median error in the strain over the dopants' density was 0.25 Å³, or 9%, with every sign right, which passed our check. In those oxides, Nb's in SrTiO₃ was 1% too large, and Sn's in In₂O₃ 37% too small. It has no layered host."}, {"for": ["Se", "Te"], "about": "r²SCAN in VASP 6.6.1 (our patched build): the stress of an ordered supercell, relaxed at the undoped lattice, over the host's stiffness. Against measured lattices, for 17 dopants in Si, Ge, diamond, GaAs, GaSb and two oxides, the median error in the strain over the dopants' density was 0.25 Å³, or 9%, with every sign right, which passed our check. In those oxides, Nb's in SrTiO₃ was 1% too large, and Sn's in In₂O₃ 37% too small. It has no layered host. "}], "members": [{"member": "C", "r²SCAN": -16.46}, {"member": "O", "note": "It lowers its site's symmetry to the point group 3m. In HSE06, r²SCAN, TASK and LAK it has a moment. In TASK a band edge isn't well defined. In HSE06, r²SCAN and LAK other states lie between the host's edges, so the cell's own gap is narrower.", "r²SCAN": -12.15}, {"member": "Si", "r²SCAN": -4.66}, {"member": "S", "note": "In TASK its own states pin the Fermi level, so its carriers are a rough estimate, which is very sensitive to its bonds and the k-mesh. In HSE06, r²SCAN and LAK its carriers are neither clearly free nor clearly bound. In HSE06, r²SCAN and LAK a band edge isn't well defined.", "r²SCAN": -5.66}, {"member": "Ge", "r²SCAN": -4.09}, {"member": "Se", "note": "In HSE06 its carriers are neither clearly free nor clearly bound. In HSE06 a band edge isn't well defined. In r²SCAN, TASK and LAK it mixes so much with the band that its mass is rough.", "r²SCAN": -3.27}, {"member": "Te", "r²SCAN": 0.04}]}, {"quantity": "the scattering potential for holes, in eV Å³", "methods_and_checks": ["Plane-wave PAW calculations in VASP 6.6.1 (our patched build) of ordered supercells with the undoped lattice, on r²SCAN's structures (with rVV10 in a layered host), with no spin–orbit coupling. Our own script unfolds their bands onto the host's. The array folds host states near the valence edge onto each other, and the dopant's self-consistent potential mixes them. The scattering potential is the root-mean-square matrix element between those that first become nearly level, about 0.22 eV from the edge and 0.72 Å⁻¹ apart, times the cell's volume. Where a second band is nearly level at the same wavevector, the mean includes the element with it too, which may be zero by symmetry. In the Born approximation the rate of scattering between them goes as its square. It isn't a mobility, and says nothing of scattering between other states. It's left out where the dopant mixes them strongly with further levels. It hasn't been checked against measurements."], "members": [{"member": "C", "HSE06": 150.0, "r²SCAN": 140.0, "TASK": 150.0, "LAK": 140.0}, {"member": "Si", "HSE06": 30.0, "r²SCAN": 33.0, "TASK": 38.0, "LAK": 29.0}, {"member": "Ge", "HSE06": 47.0, "r²SCAN": 49.0, "TASK": 56.0, "LAK": 49.0}], "agreement": {"margin": 10.0, "all methods": {"on_each_member's_sign": {"agree": 3, "disagree": 0}, "on_each_pair's_order": {"agree": 3, "disagree": 0}}, "r²SCAN against HSE06": {"on_each_member's_sign": {"agree": 3, "disagree": 0}, "on_each_pair's_order": {"agree": 3, "disagree": 0}, "mean_difference": -1.67, "mean_absolute_difference_as_percent_of_the_mean_size": 6.6, "mean_absolute_difference_in_changes_between_members_as_percent_of_their_mean_size": 10.8}, "TASK against HSE06": {"on_each_member's_sign": {"agree": 3, "disagree": 0}, "on_each_pair's_order": {"agree": 3, "disagree": 0}, "mean_difference": 5.67, "mean_absolute_difference_as_percent_of_the_mean_size": 7.5, "mean_absolute_difference_in_changes_between_members_as_percent_of_their_mean_size": 7.5}, "LAK against HSE06": {"on_each_member's_sign": {"agree": 3, "disagree": 0}, "on_each_pair's_order": {"agree": 3, "disagree": 0}, "mean_difference": -3.0, "mean_absolute_difference_as_percent_of_the_mean_size": 5.7, "mean_absolute_difference_in_changes_between_members_as_percent_of_their_mean_size": 10.0}}}, {"quantity": "the scattering potential for electrons, in eV Å³", "methods_and_checks": ["Plane-wave PAW calculations in VASP 6.6.1 (our patched build) of ordered supercells with the undoped lattice, on r²SCAN's structures (with rVV10 in a layered host), with no spin–orbit coupling. Our own script unfolds their bands onto the host's. The array folds host states near the conduction edge onto each other, and the dopant's self-consistent potential mixes them. The scattering potential is the root-mean-square matrix element between those that first become nearly level, about 0.02 eV from the edge and 1.02 Å⁻¹ apart, times the cell's volume. Where a second band is nearly level at the same wavevector, the mean includes the element with it too, which may be zero by symmetry. In the Born approximation the rate of scattering between them goes as its square. It isn't a mobility, and says nothing of scattering between other states. It's left out where the dopant mixes them strongly with further levels. It hasn't been checked against measurements."], "members": [{"member": "O", "note": "It lowers its site's symmetry to the point group 3m. In HSE06, r²SCAN, TASK and LAK it has a moment. In TASK a band edge isn't well defined. In HSE06, r²SCAN and LAK other states lie between the host's edges, so the cell's own gap is narrower.", "HSE06": 100.0, "r²SCAN": 110.0, "LAK": 100.0}, {"member": "Te", "HSE06": 53.0, "r²SCAN": 49.0, "TASK": 58.0, "LAK": 49.0}], "agreement": {"margin": 10.0, "all methods": {"on_each_member's_sign": {"agree": 2, "disagree": 0}, "on_each_pair's_order": {"agree": 1, "disagree": 0}}, "r²SCAN against HSE06": {"on_each_member's_sign": {"agree": 2, "disagree": 0}, "on_each_pair's_order": {"agree": 1, "disagree": 0}, "mean_difference": 3.0, "mean_absolute_difference_as_percent_of_the_mean_size": 9.2, "mean_absolute_difference_in_changes_between_members_as_percent_of_their_mean_size": 29.8}, "LAK against HSE06": {"on_each_member's_sign": {"agree": 2, "disagree": 0}, "on_each_pair's_order": {"agree": 1, "disagree": 0}, "mean_difference": -2.0, "mean_absolute_difference_as_percent_of_the_mean_size": 2.6, "mean_absolute_difference_in_changes_between_members_as_percent_of_their_mean_size": 8.5}}}, {"quantity": "the Fermi level's depth into the conduction band, in eV", "methods_and_checks": ["Plane-wave PAW calculations in VASP 6.6.1 (our patched build) of ordered supercells with the undoped lattice, on r²SCAN's structures (with rVV10 in a layered host), with no spin–orbit coupling. Our own script unfolds their bands onto the host's. The rise of the absorption edge, or of the Fermi level over the valence edge, missed our check: for 10 donors in oxides and GaN, HSE06's was always above the measured one, by a median of 0.24 eV, or 82%, and the meta-GGAs' by 0.23 to 0.29 eV. It had the right order in 39 of the 41 pairs of one lab's samples that differ by over 0.05 eV. Between two shapes of cell, for 120 donors and acceptors in r²SCAN, the dopant's effect on the Fermi level differed by a median of 0.006 eV (2% of its depth), and for one in ten by over 0.04 eV (9%). Its effect on the mass differed by under 4% of the mass for nine in ten."], "members": [{"member": "S", "note": "In TASK its own states pin the Fermi level, so its carriers are a rough estimate, which is very sensitive to its bonds and the k-mesh. In HSE06, r²SCAN and LAK its carriers are neither clearly free nor clearly bound. In HSE06, r²SCAN and LAK a band edge isn't well defined.", "TASK": 0.258}, {"member": "Se", "note": "In HSE06 its carriers are neither clearly free nor clearly bound. In HSE06 a band edge isn't well defined. In r²SCAN, TASK and LAK it mixes so much with the band that its mass is rough.", "r²SCAN": 0.239, "TASK": 0.257, "LAK": 0.214}, {"member": "Te", "HSE06": 0.274, "r²SCAN": 0.261, "TASK": 0.297, "LAK": 0.24}], "agreement": {"margin": 0.03, "all methods": {"on_each_member's_sign": {"agree": 2, "disagree": 0}, "on_each_pair's_order": {"agree": 0, "disagree": 0, "too_close_to_tell": 1}}, "r²SCAN against TASK": {"on_each_member's_sign": {"agree": 2, "disagree": 0}, "on_each_pair's_order": {"agree": 0, "disagree": 0, "too_close_to_tell": 1}, "mean_difference": -0.027, "mean_absolute_difference_as_percent_of_the_mean_size": 9.7, "mean_absolute_difference_in_changes_between_members_as_percent_of_their_mean_size": 45.0}, "LAK against TASK": {"on_each_member's_sign": {"agree": 2, "disagree": 0}, "on_each_pair's_order": {"agree": 0, "disagree": 0, "too_close_to_tell": 1}, "mean_difference": -0.05, "mean_absolute_difference_as_percent_of_the_mean_size": 18.1, "mean_absolute_difference_in_changes_between_members_as_percent_of_their_mean_size": 35.0}}}, {"quantity": "the electrons' optical mass, in free electron masses", "methods_and_checks": ["Plane-wave PAW calculations in VASP 6.6.1 (our patched build) of ordered supercells with the undoped lattice, on r²SCAN's structures (with rVV10 in a layered host), with no spin–orbit coupling. Our own script unfolds their bands onto the host's. The masses missed our check against measured plasma energies: for 10 pairs of host and dopant, HSE06's median error was 32%, and the meta-GGAs' 19 to 34%. In HSE06, Mo in In₂O₃ got no mass, and counts as a miss. P in Ge was within 1%, Sn in In₂O₃ about 10% too light, C in GaAs 45% too heavy, and Nb in SrTiO₃ 65% too light. Two labs' masses for Al in ZnO themselves differ by a factor of 1.8. Between two shapes of cell, for 120 donors and acceptors in r²SCAN, the dopant's effect on the Fermi level differed by a median of 0.006 eV (2% of its depth), and for one in ten by over 0.04 eV (9%). Its effect on the mass differed by under 4% of the mass for nine in ten."], "members": [{"member": "S", "note": "In TASK its own states pin the Fermi level, so its carriers are a rough estimate, which is very sensitive to its bonds and the k-mesh. In HSE06, r²SCAN and LAK its carriers are neither clearly free nor clearly bound. In HSE06, r²SCAN and LAK a band edge isn't well defined."}, {"member": "Se", "note": "In HSE06 its carriers are neither clearly free nor clearly bound. In HSE06 a band edge isn't well defined. In r²SCAN, TASK and LAK it mixes so much with the band that its mass is rough.", "r²SCAN": 0.448, "TASK": 0.453, "LAK": 0.449}, {"member": "Te", "HSE06": 0.387, "r²SCAN": 0.42, "TASK": 0.429, "LAK": 0.421}], "agreement": {"margin": 0.04, "all methods": {"on_each_member's_sign": {"agree": 2, "disagree": 0}, "on_each_pair's_order": {"agree": 0, "disagree": 0, "too_close_to_tell": 1}}, "TASK against r²SCAN": {"on_each_member's_sign": {"agree": 2, "disagree": 0}, "on_each_pair's_order": {"agree": 0, "disagree": 0, "too_close_to_tell": 1}, "mean_difference": 0.007, "mean_absolute_difference_as_percent_of_the_mean_size": 1.6, "mean_absolute_difference_in_changes_between_members_as_percent_of_their_mean_size": null}, "LAK against r²SCAN": {"on_each_member's_sign": {"agree": 2, "disagree": 0}, "on_each_pair's_order": {"agree": 0, "disagree": 0, "too_close_to_tell": 1}, "mean_difference": 0.001, "mean_absolute_difference_as_percent_of_the_mean_size": 0.2, "mean_absolute_difference_in_changes_between_members_as_percent_of_their_mean_size": null}}}, {"quantity": "the electrons' optical mass over that of the undoped host's rigid bands with as many, less one, in %", "methods_and_checks": ["Plane-wave PAW calculations in VASP 6.6.1 (our patched build) of ordered supercells with the undoped lattice, on r²SCAN's structures (with rVV10 in a layered host), with no spin–orbit coupling. Our own script unfolds their bands onto the host's. Between two shapes of cell, for 120 donors and acceptors in r²SCAN, the dopant's effect on the Fermi level differed by a median of 0.006 eV (2% of its depth), and for one in ten by over 0.04 eV (9%). Its effect on the mass differed by under 4% of the mass for nine in ten."], "members": [{"member": "S", "note": "In TASK its own states pin the Fermi level, so its carriers are a rough estimate, which is very sensitive to its bonds and the k-mesh. In HSE06, r²SCAN and LAK its carriers are neither clearly free nor clearly bound. In HSE06, r²SCAN and LAK a band edge isn't well defined."}, {"member": "Se", "note": "In HSE06 its carriers are neither clearly free nor clearly bound. In HSE06 a band edge isn't well defined. In r²SCAN, TASK and LAK it mixes so much with the band that its mass is rough.", "r²SCAN": 9.0, "TASK": 7.0, "LAK": 9.0}, {"member": "Te", "HSE06": 1.0, "r²SCAN": 2.0, "TASK": 2.0, "LAK": 2.0}], "agreement": {"margin": 8.0, "all methods": {"on_each_member's_sign": {"agree": 0, "disagree": 0, "too_close_to_tell": 2}, "on_each_pair's_order": {"agree": 0, "disagree": 0, "too_close_to_tell": 1}}, "TASK against r²SCAN": {"on_each_member's_sign": {"agree": 0, "disagree": 0, "too_close_to_tell": 2}, "on_each_pair's_order": {"agree": 0, "disagree": 0, "too_close_to_tell": 1}, "mean_difference": -1.0, "mean_absolute_difference_as_percent_of_the_mean_size": null, "mean_absolute_difference_in_changes_between_members_as_percent_of_their_mean_size": null}, "LAK against r²SCAN": {"on_each_member's_sign": {"agree": 1, "disagree": 0, "too_close_to_tell": 1}, "on_each_pair's_order": {"agree": 0, "disagree": 0, "too_close_to_tell": 1}, "mean_difference": 0.0, "mean_absolute_difference_as_percent_of_the_mean_size": null, "mean_absolute_difference_in_changes_between_members_as_percent_of_their_mean_size": null}}}]}